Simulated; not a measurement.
{"formula": "CaMgSiO4", "space_group": "Pnma", "property": "Seebeck coefficient against doping and temperature", "of": {"carriers": "electrons"}, "method": {"name": "Boltzmann equation at a constant relaxation time, on HSE06's bands with spin–orbit coupling, as our own script fitted them to its levels and r²SCAN's", "program": "The DFT code and BoltzTraP2 26.3.1", "known_error": "In our only tests with gaps over 1 eV in r²SCAN, on three oxides and TiCoSb, whose gaps reach 2.2 eV, it fell short of all 14 measured coefficients, typically by a third. Our checks add no k-points between the lines that a note describes, so a value can occasionally be off by several times what they show, above all where many bands cross near an edge, as in a supercell."}, "notes": ["Each mass is that of one parabolic band with as many electrons and the same conductivity or Seebeck coefficient.", "The values without an axis are for grains of all orientations side by side.", "While one sign of carrier conducts, the coefficient depends on how the relaxation time changes with energy, and not on its length. The second set of values has scattering in proportion to the density of states, which in doped crystals missed measurements by more, nearly always falling short, and sometimes had the wrong sign.", "The highest power factor is sought among the dopings of 10¹⁷ to 10²¹ per cm³ that give the coefficient the carriers' own sign, and leave the Fermi level within 0.5 eV of the gap.", "Doping only moves the Fermi level in the static crystal's bands, which is crude at 10²¹ per cm³. Phonon drag and polarons are left out, and whether the crystal can be so doped or so heated isn't calculated.", "The remaining notes are on the crystal's structure and ground state.", "The gap in r²SCAN is typically 20 to 30% too narrow, by our tests."], "caution": "The crystal's structure or ground state is in some doubt; see the notes after the results.", "values": {"net_doping_per_cm3": [1e+18, 1e+19, 1e+20, 1e+21], "seebeck_coefficient_microvolt_per_K": {"300 K": [-393, -203, -64, null], "600 K": [-483, -288, -117, null], "900 K": [-537, -340, -158, null]}, "seebeck_coefficient_with_scattering_by_density_of_states_microvolt_per_K": {"300 K": [-349, -163, -41, null], "600 K": [-436, -243, -82, null], "900 K": [-488, -292, -116, null]}, "seebeck_coefficient_by_axis_microvolt_per_K": {"a": {"300 K": [null, null, -64, null], "600 K": [-483, -288, -116, null], "900 K": [-536, -340, -157, null]}, "b": {"300 K": [-393, -203, -64, null], "600 K": [-483, -288, -117, null], "900 K": [-537, -340, -157, null]}, "c": {"300 K": [-393, -203, -63, null], "600 K": [-483, -288, -117, null], "900 K": [-537, -340, -158, null]}}, "conductivity_over_relaxation_time_1e18_per_ohm_m_s": {"300 K": [0.061, 0.6, 5.8, null], "600 K": [0.059, 0.59, 5.7, null], "900 K": [0.058, 0.57, 5.6, null]}, "conductivity_over_relaxation_time_by_axis_1e18_per_ohm_m_s": {"a": {"300 K": [null, null, 5.8, null], "600 K": [0.059, 0.59, 5.7, null], "900 K": [0.057, 0.57, 5.6, null]}, "b": {"300 K": [0.061, 0.6, 5.8, null], "600 K": [0.059, 0.59, 5.7, null], "900 K": [0.058, 0.58, 5.6, null]}, "c": {"300 K": [0.06, 0.6, 5.8, null], "600 K": [0.059, 0.59, 5.7, null], "900 K": [0.058, 0.57, 5.6, null]}}, "fermi_level_above_the_conduction_band_bottom_eV": {"300 K": [-0.05, 0.02, 0.16, null], "600 K": [-0.16, -0.03, 0.15, null], "900 K": [-0.29, -0.11, 0.13, null]}, "conductivity_mass_in_electron_masses": {"300 K": [0.47, 0.47, 0.49, null], "600 K": [0.48, 0.48, 0.49, null], "900 K": [0.49, 0.49, 0.5, null]}, "seebeck_mass_in_electron_masses": {"300 K": [0.46, 0.46, 0.47, null], "600 K": [0.46, 0.46, 0.47, null], "900 K": [0.47, 0.47, 0.47, null]}, "highest_power_factor_over_relaxation_time_1e10_W_per_m_K2_s": {"300 K": 2.8, "600 K": 7.8, "900 K": 14}, "doping_at_that_power_factor_per_cm3": {"300 K": 3e+19, "600 K": 8e+19, "900 K": 1e+20}, "seebeck_coefficient_at_that_power_factor_microvolt_per_K": {"300 K": -132, "600 K": -134, "900 K": -134}, "gap_of_these_bands_eV": 6.52}, "structure": {"cell": {"a": 11.091, "b": 6.366, "c": 4.815}, "sites": [["Ca", "4c", 0.2236, 0.25, 0.4777], ["Mg", "4a", 0, 0, 0], ["Si", "4c", 0.4194, 0.25, 0.911], ["O", "4c", 0.0518, 0.25, 0.7476], ["O", "4c", 0.4232, 0.25, 0.2469], ["O", "8d", 0.1469, 0.5448, 0.2723]], "relaxed_in": "r²SCAN", "starting_structure": "a measured one from the Crystallography Open Database"}, "ground_state": {"method": "r²SCAN", "program": "dft", "energy_above_hull_meV_per_atom": 0, "magnetic_order": "none"}, "notes_on_the_results": {"notes": ["The bands are r²SCAN's, corrected by a fit to HSE06's own levels at 38 k-points. Near the edges the fit misses a point that is left out of it by about 2 meV, on average.", "The bands have a gap of 6.52 eV, against a gap of 5.46 eV in r²SCAN with spin–orbit coupling.", "Within 0.3 eV of their bottom, the conduction bands have minima at Γ (one valley).", "The sums count the calculated bands' states within 1.2 eV of the band edges, with BoltzTraP2's limit on the Fermi function's argument (fd._FD_XMAX) set to 60. For the second set, our script finds the mean squared velocity at each energy in bins of 0.005 meV, on up to eight randomly shifted k-meshes.", "BoltzTraP2 interpolated the bands from 296 k-points that symmetry leaves distinct, and misses further points near the edges by about 1 meV. The crystal's lattice planes lie up to 11.1 Å apart, so each k-point near a band edge was put on a line of 12 across the zone, at right angles to those planes. As a check, the sums were repeated with lines of half as many, and with a Fourier series that is smoother from one line to the next, each time with other random shifts. That changes the given tables of Seebeck coefficients and conductivities by 5% or less, with a coefficient's size taken as at least 86 μV/K and at most 500. Any that it changes by over 5%, or doesn't give, is null, as is an axis's coefficient wherever its conductivity is. So is any mass or power factor that rests on one, or itself changes by over 10%, or whose best doping isn't settled.", "A Seebeck coefficient is also null where the Fermi level would lie over 0.5 eV beyond the gap, which wasn't calculated.", "The remaining notes are on the crystal's structure and ground state.", "Learned potentials relaxed some other structures of this formula and put them higher, and DFT didn't calculate them, so one may still be lower."]}, "run_times": {"this_property": ["r²SCAN+SOC single point with band energies, 7 runs (28 atoms, 24 k-points): from 21 s (bands at 8 k-points) to 3.2 min (bands at 62 k-points) on 16 vCPUs, summing to 10 min.", "Gaussian-process model of a hybrid's correction to the bands, 3 runs: 1 to 2 s each on 4 vCPUs, summing to 5 s.", "HSE06+SOC single point with band energies, 5 runs (28 atoms, 18 k-points, bands at 6 k-points, light settings): 66 to 81 s each on 32 vCPUs (AMD EPYC), summing to 6.3 min.", "r²SCAN+SOC single point with band energies (28 atoms, 24 k-points, bands at 4 k-points): 17 s on 16 vCPUs (AMD EPYC).", "BoltzTraP2, band interpolation and Boltzmann transport, 3 runs (28 atoms, 20 bands): from 27 s (296 irreducible k-points) to 29 s (194 irreducible k-points) on 4 vCPUs (AMD EPYC), summing to 84 s.", "BoltzTraP2, band interpolation and search for valleys (28 atoms, 20 bands, 115 irreducible k-points): 4 s on 4 vCPUs (AMD EPYC).", "Together these used 6.3 vCPU-hours."]}}